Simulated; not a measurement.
{"formula": "Na", "space_group": "Im-3m", "property": "the thermal expansion, the Grüneisen parameter, and the volume and bulk modulus when warm", "method": {"name": "quasi-harmonic phonons, starting from the crystal as relaxed in r²SCAN", "program": "The DFT code; the learned potential PET-OMAD; the learned potential PET-MAD; the learned potential PET-OMat", "settings": {"functional": "r2SCAN", "axes": false}, "run_in": "r²SCAN", "by_quantity": ["bulk modulus: r²SCAN, Reuss's bound at 300 K", "Grüneisen parameter, linear thermal expansion: r²SCAN, quasi-harmonic to first order, at 300 K", "heat capacity: r²SCAN, quasi-harmonic to first order, at constant pressure, with the electrons' part, if any, at 300 K"], "in_general": "Phonons at a few wavevectors are calculated with the crystal pulled and pushed, after relaxing it in the chosen functional. Grüneisen's relation gives the expansion, at the volume of 0 K. Further anharmonicity and magnetic disorder are left out. For 50 simple crystals at 300 K, PBEsol and r²SCAN were typically 5–10% off measurement, and one time in ten a quarter off (Adachi, 2009; Corruccini and Gniewek, 1961; others). The DFT code gives the forces and stresses. Our own scripts take the compliance and the phonons by finite differences, and sum over the modes. Learned potentials, on structures that they relaxed, usually guide the choice of wavevectors and swelling.", "caveats": ["Learned potentials only chose its wavevectors and screened its stability.", "Here the full approximation takes each frequency as a straight line in the strain. In our test on seven cubic crystals, a fifth to a third of its rise over the first-order value came from that simplification.", "This first-order formula was chosen here over the full quasi-harmonic one because it matched measured expansions better, and this crystal may have been among those compared."]}, "caution": "Some of these results are doubtful; see the notes after them.", "values": {"mean_linear_thermal_expansion_at_300_K_by_r²SCAN_in_10⁻⁶/K": 52.8, "mean_linear_thermal_expansion_from_300_to_1000_K_by_r²SCAN_in_10⁻⁶/K": null, "mean_Grüneisen_parameter_at_300_K_by_r²SCAN": 1.08, "thermal_pressure_coefficient_at_300_K_by_r²SCAN_in_MPa/K": 1.17, "Reuss_bulk_modulus_at_300_K_by_r²SCAN_in_GPa": "6.6 (and 7.6 at 0 K without vibrations)", "heat_capacity_at_constant_pressure_at_300_K_by_r²SCAN_in_J/(K·mol_of_atoms)": 26.1, "volume_at_300_K_with_vibrations_by_r²SCAN_in_Å³_per_atom": "39.56 (and 37.67 without them)", "mean_linear_thermal_expansion_at_300_K_in_the_full_quasi-harmonic_approximation_by_r²SCAN_in_10⁻⁶/K": 66.1, "share_of_the_positive_part_of_the_expansion_at_300_K_that_modes_with_a_negative_Grüneisen_parameter_cancel_by_r²SCAN_in_%": 0}, "structure": {"cell": {"a": 4.224}, "sites": [["Na", "2a", 0, 0, 0]], "relaxed_in": "r²SCAN", "starting_structure": "a measured one from the Crystallography Open Database"}, "notes_on_the_results": {"notes": ["Thermal expansion, quasi-harmonic to first order, in the DFT code with r²SCAN. The phonons are frozen waves at 14 special wavevectors, in supercells of up to 12 atoms, with the crystal pulled and pushed by up to 0.8%. The wavevectors were chosen by the learned potentials PET-OMAD and PET-MAD, which give 61.6 and 139 × 10⁻⁶/K for the mean coefficient, on structures that the potentials relaxed and DFT didn't. In our tests such a set typically missed a denser one's mean coefficient by 1%, and one time in ten by 4%.", "At 300 K the mean linear coefficient is 52.8 × 10⁻⁶/K. The mean coefficient is 45.9 at 100 K and 51.6 at 200 K. By 400 K its mean length has changed by over 1.7%, beyond which this first-order theory isn't trusted. At face value, and if the crystal stays solid, it gives 53.4 at 400 K, 53.7 at 500 K, 54.1 at 700 K, 54.5 at 1000 K, 54.9 at 1300 K and an average of 53.9 from 300 to 1000 K, which isn't counted as a result. The modes and the stiffness are kept as at 0 K, so a real crystal's coefficient usually rises further when hot.", "At 300 K the coefficient is the mean Grüneisen parameter, 1.08, times the heat capacity, 1.08 J/(K cm³), over three times the bulk modulus, 7.4 GPa by Reuss's bound, all at the volume that zero-point motion gives at 0 K. The first two multiply to the thermal pressure coefficient, by which the pressure rises at fixed volume: 1.17 MPa/K. The full quasi-harmonic approximation, which lets the crystal soften as it swells, gives 66.1 × 10⁻⁶/K, which is no surer. Here the full approximation takes each frequency as a straight line in the strain. In our test on seven cubic crystals, a fifth to a third of its rise over the first-order value came from that simplification.", "The lowest third of the modes, at 51 cm⁻¹ on average, have a Grüneisen parameter of 0.99, and add 16.1 × 10⁻⁶/K to the mean coefficient. For the middle third (93 cm⁻¹) those are 1.05 and 16.8, and for the highest (122 cm⁻¹) 1.23 and 19.6. In our test, a finer set of wavevectors typically moved such a parameter by under 0.1, but by up to 0.4, and a frequency by up to 6%. The electrons add 0.3 × 10⁻⁶/K to the mean coefficient. No mode at these wavevectors has a negative Grüneisen parameter.", "Zero-point motion changes the static crystal's volume by +1.05%, and warming to 300 K by a further +3.93%, which makes 39.56 Å³ per atom. That takes the bulk modulus from the static crystal's 7.6 GPa to 6.6. The heat capacity at 300 K is 24.9 J/(K·mol of atoms) at constant volume, and 26.1 at constant pressure. Of each, 0.3 is the electrons'.", "The calculated modes' frequencies follow, in cm⁻¹ at the volume of 0 K, with each one's Grüneisen parameter under an even pressure in brackets. At q = (1/6, 0, 0), which stands for 2.8% of the zone: 2 × 32 (0.70), 38 (1.54). At q = (1/3, 1/6, 0), which stands for 11.1% of the zone: 39 (1.05), 67 (0.73), 97 (1.26). At q = (1/2, 1/3, 0), which stands for 11.1% of the zone: 41 (1.17), 89 (0.75), 130 (1.36). At q = (1/2, 1/6, 1/6), which stands for 11.1% of the zone: 56 (0.93), 94 (1.01), 118 (1.30). At q = (2/3, 1/3, 1/6), which stands for 11.1% of the zone: 59 (0.86), 108 (1.07), 127 (1.34). At q = (1/6, 1/6, 1/6), which stands for 3.7% of the zone: 2 × 38 (0.86), 79 (1.21). At q = (1/3, 1/3, 1/6), which stands for 11.1% of the zone: 47 (1.10), 78 (0.92), 119 (1.31). At q = (1/2, 1/2, 1/6), which stands for 5.6% of the zone: 50 (1.19), 93 (0.91), 131 (1.39). At q = (1/2, 1/3, 1/3), which stands for 11.1% of the zone: 68 (1.10), 100 (1.22), 122 (1.34). At q = (1/2, 0, 0), which stands for 2.8% of the zone: 2 × 91 (0.86), 94 (1.48). At q = (2/3, 1/6, 0), which stands for 11.1% of the zone: 89 (1.09), 109 (0.92), 125 (1.23). At q = (5/6, 1/6, 1/6), which stands for 3.7% of the zone: 97 (0.92), 2 × 125 (1.11). At P, which stands for 0.9% of the zone: 3 × 103 (1.30). At q = (5/6, 0, 0), which stands for 2.8% of the zone: 124 (1.08), 2 × 124 (0.99). Here q is in the reciprocal axes of the conventional cell.", "In DFT the crystal is stable at the wavevectors that were calculated, near the volume that zero-point motion gives it, and hasn't been tested elsewhere. The electrons are smeared by 0.25 eV, which can hide an instability that comes from states near the Fermi level. The crystal is stable throughout the zone in the learned potentials PET-OMAD, PET-MAD and PET-OMat, on structures that the potentials relaxed and DFT didn't. Left out are defects, melting and other changes of phase, and any anharmonicity beyond the modes' shift with strain. In our test the first-order coefficient in plain r²SCAN was 14 to 32% too low for Li, Na, K, Mg and Al."], "on_the_method": {"caveats": ["The crystal is stable throughout the zone in the learned potentials PET-OMAD, PET-MAD and PET-OMat, on structures that the potentials relaxed and DFT didn't. Left out are defects, melting and other changes of phase, and any anharmonicity beyond the modes' shift with strain. In our test the first-order coefficient in plain r²SCAN was 14 to 32% too low for Li, Na, K, Mg and Al.", "The wavevectors were chosen by the learned potentials PET-OMAD and PET-MAD, which give 61.6 and 139 × 10⁻⁶/K for the mean coefficient, on structures that the potentials relaxed and DFT didn't. In our tests such a set typically missed a denser one's mean coefficient by 1%, and one time in ten by 4%.", "For the middle third (93 cm⁻¹) those are 1.05 and 16.8, and for the highest (122 cm⁻¹) 1.23 and 19.6. In our test, a finer set of wavevectors typically moved such a parameter by under 0.1, but by up to 0.4, and a frequency by up to 6%."]}}, "run_times": {"this_calculation": ["The learned potential PET-OMAD, relaxation, and quasi-harmonic phonons in supercells (1-atom unit cell): 29 s on 4 vCPUs (AMD EPYC).", "The learned potential PET-MAD, relaxation, and quasi-harmonic phonons in supercells (1-atom unit cell): 34 s on 4 vCPUs (AMD EPYC).", "The learned potential PET-OMat, relaxation, and quasi-harmonic phonons in supercells (1-atom unit cell): 27 s on 4 vCPUs (AMD EPYC).", "r²SCAN single point, 10 runs: from 2 s (1 atom, 19×19×19 k-mesh) to 10 s (4 atoms, 6×6×6 k-mesh) on 4 vCPUs, summing to 51 s.", "r²SCAN single point, 24 runs (12 atoms): from 6 s (60 k-points) to 29 s (72 k-points) on 16 vCPUs, summing to 4.3 min.", "Together these used 78 vCPU-minutes."]}}